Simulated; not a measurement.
{"formula": "CuZnBr4", "space_group": "I-4", "property": "magnetic ground state among collinear orders", "method": {"name": "r²SCAN+rVV10", "program": "dft", "known_error": "On insulators without a U in our tests, it told rightly whether a magnet has a net moment or is an antiferromagnet in 124 of 135, missed measured ordered moments by 0.4 μB on average, and gave an order to 9 of 22 that really have none. Its competing phases and elements may have used any of our builds. Put on one zero, their energies agreed within 0.13 meV per atom in nine of ten, but about one magnetic run in fifty ended in another state."}, "notes": ["The moments are spins alone, and a site's is that within a sphere whose radius is about 0.4 of its atom's shortest bond.", "Without a U, the gap in r²SCAN+rVV10 of a compound with moments on an open d shell can be several times too narrow."], "caution": "Some of these results are doubtful; see the notes after them.", "structure": {"cell": {"a": 6.487, "c": 8.11}, "sites": [["Cu", "2a", 0, 0, 0], ["Zn", "2c", 0, 0.5, 0.25], ["Br", "8g", 0.2225, 0.2619, 0.1051]], "relaxed_in": "r²SCAN+rVV10", "starting_structure": "a calculated one from the Alexandria database"}, "values": {"magnetic_order": "ferromagnetic", "kind_of_order_is_decided_in_this_method": true, "net_moment_μB_per_formula_unit": 1.0, "magnetisation_T": 0.068, "site_moments_μB": {"Cu": 0.51, "Br": 0.08}, "list_of_orders": [{"order": "parallel spins", "energy_meV_per_magnetic_atom": 0}, {"order": "spins opposed in half of the Cu–Cu pairs at 6.12 Å and all at 6.49 Å", "energy_meV_per_magnetic_atom": 1.7}, {"order": "spins opposed in half of the Cu–Cu pairs at 6.12 Å and half at 6.49 Å", "energy_meV_per_magnetic_atom": 1.7}, {"order": "spins opposed in all of the Cu–Cu pairs at 6.12 Å and none at 6.49 Å", "energy_meV_per_magnetic_atom": 3.8}]}, "ground_state": {"method": "r²SCAN+rVV10", "program": "dft", "energy_above_hull_meV_per_atom": 57}, "notes_on_the_results": {"notes": ["By their coarse meshes of k-points, the list's energies can be several meV off.", "This is the lowest state found from five collinear starts. The list's distances and energies, per Cu, are from rougher runs with fewer k-points, on the structure relaxed from parallel spins. With the full k-points, and relaxed only where that promised a gain, the best other state lies 1.6 meV per Cu higher. The list leaves out the state without moments, which lies at +259."]}}